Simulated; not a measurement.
{"formula": "La2FeC", "space_group": "Immm", "property": "plasma frequency and Fermi velocity", "method": {"name": "r²SCAN+rVV10", "program": "The DFT code and BoltzTraP2 26.3.1", "known_error": "In our tests on 28 metals, its plasma frequencies missed the measured ones by 13% in the median and were mostly too high, most of all in the magnets Fe and FeSn, at 1.7 and 2.6 times the measured."}, "notes": ["BoltzTraP2 interpolated the bands from 2018 irreducible k-points. The sums over the Fermi surface are at 300 K, without spin–orbit coupling. The plasma frequency is Drude's, unscreened. All electrons are taken to have one mean free path λ, which isn't calculated. Correlations that make electrons heavier are left out.", "These are the figures of the magnetic order that is given, and can change much with that order.", "The remaining notes are on the crystal's structure and ground state.", "r²SCAN puts the magnetic metals Cr, Fe and Co too low in energy beside many of their compounds, so one that has been made can seem unstable, most of all where that element is among its competing phases.", "r²SCAN+rVV10 can give a metal moments that are too large, or that the real one lacks, and can choose the wrong order."], "caution": "The crystal's structure or ground state is in some doubt; see the notes after the results.", "structure": {"cell": {"a": 3.753, "b": 3.704, "c": 14.625}, "sites": [["La", "4i", 0, 0, 0.3771], ["Fe", "2a", 0, 0, 0], ["C", "2b", 0, 0.5, 0.5]], "relaxed_in": "r²SCAN+rVV10", "starting_structure": "a calculated one from the Alexandria database"}, "values": {"plasma_frequency_eV": 2.3, "rms_fermi_velocity_1e5_m_per_s": 3.02, "resistivity_times_mean_free_path_1e-16_ohm_m2": 30.3, "lowest_plasma_frequency_eV": 1.77, "highest_plasma_frequency_eV": 2.68, "resistivity_times_mean_free_path_along_best_axis_1e-16_ohm_m2": 25.5, "resistivity_times_mean_free_path_along_worst_axis_1e-16_ohm_m2": 47.0}, "ground_state": {"method": "r²SCAN+rVV10", "program": "dft", "energy_above_hull_meV_per_atom": 24, "magnetic_order": "antiferromagnetic"}, "notes_on_the_results": {"notes": ["The plasma frequency is 2.68 eV along a, 2.37 along b and 1.77 along c, with a root mean square of 2.30. On their own k-mesh, these sums have 0.57 states per eV and atom at the Fermi level.", "The resistivity times λ is 25.5 × 10⁻¹⁶ Ω m² along a, 26.0 along b and 47.0 along c, with a harmonic mean of 30.3.", "The remaining notes are on the crystal's structure and ground state.", "In its magnetic order, a distortion strains the crystal by up to 0.5% and shifts atoms by up to 0.02 Å, which is averaged out in the structure that is given."]}, "run_times": {"this_property": ["r²SCAN+rVV10 single point with band energies, 9 runs (8 atoms, 540 k-points, spin-polarised): from 35 s (bands at 320 k-points) to 55 s (bands at 791 k-points) on 16 vCPUs (AMD EPYC), summing to 6.6 min.", "BoltzTraP2, band interpolation and Boltzmann transport, 4 runs (8 atoms, 10 bands): from 4 s (112 irreducible k-points) to 16 s (2,018 irreducible k-points) on 4 vCPUs (AMD EPYC), summing to 29 s.", "Together these used 1.8 vCPU-hours."]}}